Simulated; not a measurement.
{"formula": "TlPd2Se3", "space_group": "P-3m1", "property": "spin–orbit splittings at the band edges", "method": {"name": "r²SCAN with spin–orbit coupling", "program": "dft", "known_error": "In our tests on 11 semiconductors with no atom heavier than tellurium, r²SCAN's split-off energies were typically 5% under the measured ones (in Carrier and Wei, arXiv:cond-mat/0403409), while its gaps are usually too narrow, and its spin splittings have had only one test against measurement (Sakano et al., arXiv:1205.3005)."}, "notes": ["The bands, and so the gap, were made self-consistent with spin–orbit coupling, with no atom moved.", "The crystal has an inversion, which with time reversal keeps every level twofold, so no band's spins are split.", "Coordinates of k are in the reciprocal axes of the conventional cell."], "caution": "The crystal's structure or ground state is in some doubt; see the notes after the results.", "values": {"r²SCAN_gap_without_the_coupling_eV": 0.22, "r²SCAN_gap_with_the_coupling_eV": 0.19, "valence_top_at": "near k = (0, 0, 0.31)", "conduction_bottom_at": "H", "valence_spin_splitting_meV": 0, "valence_spin_splitting_coefficient_α_eV_Å": 0, "conduction_spin_splitting_meV": 0, "conduction_spin_splitting_coefficient_α_eV_Å": 0}, "structure": {"cell": {"a": 7.414, "c": 5.957}, "sites": [["Tl", "2d", "1/3", "2/3", 0.3551], ["Pd", "1a", 0, 0, 0], ["Pd", "3e", 0.5, 0, 0], ["Se", "6i", 0.1694, 0.8306, 0.7853]], "relaxed_in": "r²SCAN", "starting_structure": "a calculated one from the Materials Project"}, "ground_state": {"method": "r²SCAN", "program": "dft", "energy_above_hull_meV_per_atom": 0, "magnetic_order": "none"}, "notes_on_the_results": {"notes": ["Without the coupling, neither edge is a threefold level that lies clear of the other bands, so no split-off energy is given.", "The remaining notes are on the crystal's structure and ground state.", "Without spin–orbit coupling, a narrow gap in r²SCAN of a compound of Sb, Te, Hg or Tl can be too wide as well as too narrow."]}, "run_times": {"this_property": ["r²SCAN+SOC single point with band energies (12 atoms, 80 k-points, with a search for the band edges over many further k-points): 15 s on 16 vCPUs (AMD EPYC)."]}}